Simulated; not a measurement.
{"formula": "Pr2Fe2Si2C", "space_group": "C2/m", "property": "orbital make-up of the electronic states", "method": {"name": "r²SCAN, with Löwdin's projections of the states", "program": "our DFT code", "known_error": "In our tests on 61 crystals, our DFT code and VASP agreed within 0.05 eV on a centre and 1 point on a share nine times in ten, but another choice of orbitals often changes a share by 10 to 60% of itself, and typically moves a centre by 0.1 eV, or by 0.3 for an early metal's d and 0.7 for a metal's p."}, "notes": ["Our DFT code projects the states on free atoms' orbitals, made orthogonal by Löwdin's method, and our own script averages over energy, so counts and shares are approximate.", "A shell's centre is the mean energy of the middle 80% of its filled states, over all its element's atoms, and its marks are the means around their 10% and 90% points. Its count includes its share of the bonds, so a formally empty shell has one too.", "Energies are from the Fermi level, and states are counted down to −12 eV, or −17 for Pr 5d, Si 3p and C 2p. A shell may have gaps between its marks, so its centre is a mean and needn't be a level. Weight in a distant band can pull a mark far out, and the centre too.", "Densities of states are of both spins, and are converged to about 5%, except beside narrow peaks and in dips. Those at the Fermi level are averaged over about 0.1 eV, so beside a steep edge they take in its tail.", "The rest of the states lies in shells that aren't named, such as most elements' outer s, or in no orbital, as between the atoms. Most metals' empty p shells aren't projected on, so their neighbours' counts and shares take in part of that weight.", "The d shell of Pr is wide enough to take in part of the neighbours' states, so its weight in the filled states and at the Fermi level can be too high.", "The remaining notes are on the crystal's structure and ground state.", "Pr is calculated as trivalent, with its 4f electrons held in the core, so their moment and levels are left out. Its PAW file is pslibrary's, regenerated with an added f projector that was set by agreement with VASP.", "r²SCAN can give a metal moments that are too large, or that the real one lacks, and can choose the wrong order."], "caution": "The crystal's structure or ground state is in some doubt; see the notes after the results.", "values": {"filled_shells": {"Pr 5d": {"electrons_per_atom": 2.2, "centre_eV": null, "lower_mark_eV": null, "upper_mark_eV": -0.5}, "Fe 3d": {"electrons_per_atom": 6.8, "centre_eV": -2.44, "lower_mark_eV": -4.3, "upper_mark_eV": -0.7}, "Si 3p": {"electrons_per_atom": 3.0, "centre_eV": -2.78, "lower_mark_eV": -4.7, "upper_mark_eV": -1.0}, "C 2p": {"electrons_per_atom": 3.2, "centre_eV": -3.48, "lower_mark_eV": -4.7, "upper_mark_eV": -1.4}}, "states_at_the_fermi_level_per_eV_per_atom": 0.28, "mean_states_per_eV_per_atom_in_ranges_from_the_fermi_level": {"−1.5 to 0 eV": 0.72, "−0.3 to 0 eV": 0.33, "0 to 0.3 eV": 0.42, "0 to 1.5 eV": 0.52}, "shares_at_the_fermi_level_percent": {"Fe 3d": 45, "Pr 5d": 31, "Si 3p": 13, "C 2p": 3, "the rest": 8}, "states_at_the_fermi_level_per_eV_per_atom_of_its_element": {"Pr 5d": 0.3, "Fe 3d": 0.45, "Si 3p": 0.13, "C 2p": 0.057}}, "structure": {"cell": {"a": 11.096, "b": 4.061, "c": 7.111, "beta": 129.77}, "sites": [["Pr", "4i", 0.4426, 0, 0.7022], ["Fe", "4i", 0.1938, 0, 0.0906], ["Si", "4i", 0.1778, 0, 0.7433], ["C", "2a", 0, 0, 0]], "relaxed_in": "r²SCAN", "starting_structure": "a calculated one from the Open Quantum Materials Database"}, "ground_state": {"method": "r²SCAN", "program": "our DFT code", "energy_above_hull_meV_per_atom": 0, "magnetic_order_without_4f_moments": "antiferromagnetic"}, "notes_on_the_results": {"notes": ["Part of Pr 5d lies far down, among the s bands, which pull its lower mark down to −7.8 eV, and can pull its centre too, which comes out at −2.67 eV, so neither is given as a value.", "Within 1.5 eV of the Fermi level the density of states, per eV and atom and averaged over about 0.1 eV, is highest (1.13) at −1.10 eV. Within 1.5 eV of the Fermi level it is lowest (0.27) at −0.05 eV.", "The remaining notes are on the crystal's structure and ground state.", "In its magnetic order, a distortion strains the crystal by up to 0.4% and shifts atoms by up to 0.03 Å, which is averaged out in the structure that is given."]}, "run_times": {"this_property": ["Our DFT code, r²SCAN single point with density of states (14 atoms, 245 k-points, 1,296-point k-mesh for the density of states, spin-polarised): 3.0 min on 16 vCPUs (AMD EPYC)."]}}